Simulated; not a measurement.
{"formula": "Ba2Ag3Ga5", "space_group": "Ibam", "property": "relaxed structure and formation energy", "method": {"name": "r²SCAN", "program": "dft", "known_error": "On alloys and other crystals with few anions or none in our tests, it missed measured formation enthalpies by 0.05 eV per atom and volumes by 1.5% on average. Its competing phases and elements may have used any of our builds. Put on one zero, their energies agreed within 0.13 meV per atom in nine of ten, but about one magnetic run in fifty ended in another state."}, "notes": ["A learned potential took the relaxation's first steps, and DFT finished it. No distortion of lower symmetry was looked for, except any that an order of spins or orbitals brings, so the crystal may be unstable against one.", "The hull is built from a list of measured and predicted phases of these elements, in the same method. Most of those were relaxed by a learned potential and then loosely by DFT, which in a few left the potential's cell as it was.", "In our tests the cohesive energies of 22 transition metals missed by 0.4 eV per atom on average, and a compound carries its elements' errors in proportion.", "The states at the Fermi level are averaged over about 0.1 eV.", "A label such as Ag1 counts that element's sites, in the structure's order.", "The formation energy is relative to bcc Ba, fcc Ag and α-Ga.", "Our list of phases has no other structure of this formula, so none was compared."], "values": {"formation_energy_eV_per_atom": -0.362, "energy_above_hull_meV_per_atom": 31, "cohesive_energy_eV_per_atom": 3.05, "band_gap_eV": 0.0, "states_at_fermi_level_per_eV_per_atom": 0.43, "unenhanced_sommerfeld_coefficient_mJ_per_K2_per_mol_of_atoms": 1.01, "density_g_per_cm3": 6.8, "volume_Å3_per_atom": 23.14, "magnetic_order": "none", "dimensions_of_bonding": 3, "is_polar": false, "nearest_neighbours_Å": {"Ga–Ga": 2.61, "Ag–Ga": 2.68, "Ba–Ga": 3.47}, "neighbours": {"Ba": "10 Ga at 3.47 to 3.62 Å and 6 Ag at 3.48 to 3.65 Å", "Ag1": "6 Ga (4 at 2.74 and 2 at 3.08 Å), 2 Ag at 3.20 Å and 4 Ba at 3.65 Å [distorted cuboctahedron]", "Ag2": "5 Ga (2 at 2.68, 2 at 2.71 and 1 at 2.74 Å) and 4 Ba (2 at 3.48, 1 at 3.55 and 1 at 3.64 Å)", "Ga1": "4 Ag at 2.68 Å, 4 Ga (2 at 3.20 and 2 at 3.49 Å) and 4 Ba at 3.52 Å", "Ga2": "5 Ga (2 at 2.61, 2 at 3.20 and 1 at 3.49 Å), 3 Ag (2 at 2.71 and 1 at 3.08 Å) and 4 Ba (2 at 3.56 and 2 at 3.62 Å)", "Ga3": "2 Ga at 2.61 Å, 3 Ag at 2.74 Å and 4 Ba (2 at 3.47, 1 at 3.48 and 1 at 3.57 Å)"}, "lowest_mixture_of_other_formulas": [{"formula": "BaAgGa3", "space_group": "Cmcm", "share_of_atoms": 0.786, "formation_energy_eV_per_atom": -0.433, "structure_is_by_analogy": true}, {"formula": "BaAg5", "space_group": "P6/mmm", "share_of_atoms": 0.171, "formation_energy_eV_per_atom": -0.164, "structure_is_from": "the Materials Project"}, {"formula": "BaGa2", "space_group": "P6/mmm", "share_of_atoms": 0.043, "formation_energy_eV_per_atom": -0.577, "structure_is_from": "the Materials Project"}], "energy_above_that_mixture_meV_per_atom": 31}, "structure": {"cell": {"a": 11.017, "b": 13.137, "c": 6.395}, "sites": [["Ba", "8j", 0.2422, 0.3747, 0], ["Ag", "4a", 0, 0, 0.25], ["Ag", "8j", 0.1171, 0.6313, 0], ["Ga", "4b", 0.5, 0, 0.25], ["Ga", "8g", 0, 0.2342, 0.25], ["Ga", "8j", 0.1346, 0.1257, 0]], "relaxed_in": "r²SCAN", "before_relaxation": {"source": "a calculated one from the Alexandria database", "space_group": "Ibam", "cell": {"a": 11.095, "b": 13.231, "c": 6.489}, "sites": [["Ba", "8j", 0.2396, 0.3744, 0], ["Ag", "4a", 0, 0, 0.25], ["Ag", "8j", 0.1164, 0.6328, 0], ["Ga", "4b", 0.5, 0, 0.25], ["Ga", "8g", 0, 0.2319, 0.25], ["Ga", "8j", 0.1375, 0.1232, 0]]}}, "notes_on_the_results": {"notes": ["The relaxed crystal is itself among the listed phases, one from Alexandria.", "No lower state came from starting with parallel spins."]}, "run_times": {"relaxation_and_ground_state": ["The learned potential PET-MAD, first guess at the structure, which DFT may not use (20 atoms): 14 s on 4 vCPUs (AMD EPYC).", "r²SCAN single point, 2 runs (20 atoms): 37 s (80 k-points, light settings) and 60 s (24 k-points, spin-polarised) on 4 vCPUs (Intel Xeon).", "r²SCAN single point, 3 runs (20 atoms): from 25 s (80 k-points, spin-polarised, light settings) to 51 s (256 k-points) on 16 vCPUs (Intel Xeon), summing to 1.8 min.", "r²SCAN relaxation (20 atoms, 96 k-points, 4 steps): 53 s on 16 vCPUs (Intel Xeon).", "r²SCAN single point with band energies (20 atoms, 96 k-points, bands at 117 k-points): 53 s on 16 vCPUs (Intel Xeon).", "Together these used 64 vCPU-minutes."]}}